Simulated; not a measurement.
{"fragment": "Al(Me-amd)I", "formula": "AlC4H9N2I", "abbreviations": {"Me-amd": "N,N'-dimethylacetamidinate, C4H9N2"}, "face": "θ-CuAl₂(001)", "about": "Part of a network of reactions for the thermal atomic layer deposition of CuAl2 on itself. The slab was cut from the crystal at rev-vdW-DF2's lattice (a = 6.044, c = 4.870 Å), and is 7.1 Å thick, with its lowest 55% of atoms held and Al outermost. In rev-vdW-DF2 it had the lowest surface energy of 29 endings of 9 low-index faces that aren't polar, each in its smallest cell, at chemical potentials midway between those of the film's equilibria with its two neighbouring solids. In rev-vdW-DF2's tests of this slab with Cl, CO and an adatom, a finer k-mesh than the energies' moved an energy of adsorption by up to 0.07 eV (5.8%), a wider cell (where the site was the same) by 0.02 eV (1.8%), and more held layers by 0.10 eV (8.0%), where the percentages are of those energies' mean size. The film is taken to be this form of the crystal, though it may grow in another, or be amorphous.", "method": "Plane-wave PAW DFT. rev-vdW-DF2 made the structures and vibrations, from starts that learned potentials proposed, and r²SCAN+rVV10, optB88-vdW and RPBE are single points on those structures. optB88-vdW is close kin to rev-vdW-DF2, so their agreement shows little, and RPBE has no dispersion, so it binds large fragments too weakly. A star marks what is adsorbed. Each fragment is alone in its cell on a clean face, where a film that grows is crowded and rough. Energies are electronic, with no zero-point energy unless they say so. The slab is Al64Cu24, with its lowest 48 atoms held, in a cell of 1.46 nm² by 25 Å, with a dipole correction. Its k-mesh is 3×3 for structures and 3×3 for energies, which are extrapolated from a Gaussian smearing of 0.2 eV. Each energy had a search for lower electronic states. rev-vdW-DF2's also tested for a magnet, and the other methods have spin only where it found one. Free molecules and solids were relaxed in rev-vdW-DF2 too, in cells and meshes of their own, and each method has one cutoff for them and the slab. Atoms count as bonded within 1.22 times the sum of their covalent radii plus 0.1 Å, and hollows of different stacking aren't told apart. Wavenumbers are with the slab held still, so by the reduced mass the stretch of a bond to one of its atoms is too low, by up to about half where that atom is much the lighter.", "search": "The learned potential PET-MAD relaxed 112 starts, which were made by docking it at random sites. It then tried 96 changes to the lowest. Another learned potential relaxed 144 more starts. DFT relaxed 5 of the proposed structures.", "known_errors": ["Against 9 binding energies of H, O and small molecules on Ru, Rh and Ir, derived from measurements, the mean absolute error was 0.33 eV (29% of the mean size) in rev-vdW-DF2, 0.49 (43%) in r²SCAN+rVV10, 0.33 (29%) in optB88-vdW and 0.29 (25%) in RPBE. In rev-vdW-DF2, all of them were too strong. RPBE's error is mostly that of NH₃ and two alkanes, which it binds too weakly or not at all. In rev-vdW-DF2, 7 differences between them of over 0.2 eV (0.61 on average) were 25% off, and 100% had the right sign. So rev-vdW-DF2 missed our pass mark (0.2 eV and 25%, with differences under 50% off and 85% right in sign). Trends between faces are barely tested. No measured case had a halogen, a precursor or a large ligand, or was on Mo or a compound.", "In all 26 whole reactions that were checked against tabulated enthalpies (of metal halides, carbonyls and RuO₄), all four methods put the way from the gaseous precursor to the film too far uphill, by a mean 1.6 to 1.9 eV a molecule (47% to 57% of the mean size). Their spread doesn't show this error, and how it's shared among the steps is unknown.", "A random 75 early fragments were searched again, about three times as hard and from another seed. In rev-vdW-DF2 that found a state over 0.1 eV lower (3% of a mean formation energy) in 6 of them, by at most 0.8 eV. The larger ones among them had had about 50 to 65 starts on PET-MAD, where later ones have 112."], "first_starts_that_became_something_else_on_PET-MAD": {"Al(Me-amd)* + I*": 9}, "formation_energy_eV": {"reaction": "Al(solid) + 4 CH4(g) + 2 NH3(g) + HI(g) → Al(Me-amd)I* + 7 H2(g)", "rev-vdW-DF2": 0.7, "r²SCAN+rVV10": 1.18, "optB88-vdW": 0.29, "RPBE": 3.08, "range": "2.79 eV, 213% of their mean size (0.89 eV without RPBE)", "signs": "agree"}, "in_rev-vdW-DF2": {"bonded": "Al to 3 Al; N to 1 Al (×2); C to 1 Al", "bonds_to_the_slab_Å": {"Al1–Al(s)": [2.58, 3.01, 3.01], "N6–Al(s)": [1.98], "C7–Al(s)": [2.11], "N12–Al(s)": [1.98]}, "own_bonds_Å": {"Al1–N6": 1.97, "C2–N6": 1.47, "Al1–C7": 2.55, "N6–C7": 1.54, "C7–C8": 1.52, "Al1–N12": 1.97, "C7–N12": 1.54, "N12–C13": 1.47, "Al1–I17": 2.54}, "bader_charge_e": "not given, as its basins were doubtful", "work_function_eV": {"clean": 4.06, "with_it": 4.23}, "largest_move_of_a_slab_atom_Å": 0.49, "poses_and_their_eV_above_it_on_the_structures_mesh": [["Al to 3 Al; N to 1 Al (×2); C to 1 Al", 0.0], ["Al to 2 Al; N to 1 Al (×2); C to 1 Al", 0.06], ["Al to 4 Al and 1 Cu; N to 1 Al (×2); C to 1 Al", 0.08]], "structure_Å": "Al1 0.00 0.00 2.43; C2 0.35 -2.97 2.87; H3 1.44 -2.92 2.77; H4 0.02 -3.97 2.55; H5 0.10 -2.83 3.93; N6 -0.25 -1.91 2.04; C7 -1.78 -1.78 2.07; C8 -2.38 -2.38 3.34; H9 -3.47 -2.23 3.35; H10 -1.96 -1.96 4.26; H11 -2.23 -3.47 3.35; N12 -1.91 -0.25 2.03; C13 -2.97 0.35 2.87; H14 -2.84 0.10 3.93; H15 -2.92 1.44 2.77; H16 -3.97 0.02 2.54; I17 0.45 0.45 4.90; Al(s) 0.29 -1.92 0.13; Al(s) 1.10 1.10 0.37; Al(s) -1.92 0.29 0.13; Al(s) -2.66 -2.66 0.36"}, "run_times": ["a search for a fragment's poses with the learned potential PET-MAD (105 atoms): 720 s on 16 vCPUs (AMD EPYC).", "relaxations with a learned potential, and not DFT (105 atoms): 22 s on one shared H100.", "rev-vdW-DF2 relaxation of a slab, 6 runs (88 to 105 atoms): 45 to 400 s each on 16 vCPUs (AMD EPYC).", "rev-vdW-DF2 single point on a slab, with a search for lower electronic states, 4 runs (88 to 105 atoms): 29 to 378 s each on 16 vCPUs (AMD EPYC).", "r²SCAN+rVV10 single point on a slab, with a search for lower electronic states, 2 runs (88 to 105 atoms): 112 to 274 s each on 16 vCPUs (AMD EPYC).", "optB88-vdW single point on a slab, with a search for lower electronic states, 2 runs (88 to 105 atoms): 32 to 71 s each on 16 vCPUs (AMD EPYC).", "RPBE single point on a slab, with a search for lower electronic states, 2 runs (88 to 105 atoms): 34 to 62 s each on 16 vCPUs (AMD EPYC).", "rev-vdW-DF2 force constants of an adsorbate by finite differences in the DFT code, 3 runs (105 atoms): 1,223 to 1,405 s each on 16 vCPUs (AMD EPYC)."]}